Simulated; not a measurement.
{"formula": "Ag3P11", "space_group": "Cm", "property": "relaxed structure and formation energy", "method": {"name": "r²SCAN", "program": "dft", "known_error": "On compounds other than oxides and halides in our tests, it missed measured formation enthalpies by 0.06 eV per atom and volumes by 1.6% on average. Its competing phases and elements may have used one too. Put on one zero, their energies agreed within 0.13 meV per atom in nine of ten, but about one magnetic run in fifty ended in another state."}, "notes": ["A learned potential took the relaxation's first steps, and DFT finished it. No distortion of lower symmetry was looked for, except any that an order of spins or orbitals brings, so the crystal may be unstable against one.", "The hull is built from a list of measured and predicted phases of these elements, in the same method. Most of those were relaxed by a learned potential and then loosely by DFT, which in a few left the potential's cell as it was.", "In our tests the cohesive energies of 22 transition metals missed by 0.4 eV per atom on average, and a compound carries its elements' errors in proportion.", "A label such as Ag1 counts that element's sites, in the structure's order.", "The formation energy is relative to fcc Ag and black P (measured enthalpies usually start from red P or else from white P, which lies higher).", "Our list of phases has no other structure of this formula, so none was compared."], "values": {"formation_energy_eV_per_atom": -0.06, "energy_above_hull_meV_per_atom": 0, "cohesive_energy_eV_per_atom": 3.33, "band_gap_eV": 0.97, "gap_is_direct": false, "least_direct_gap_eV": 1.39, "density_g_per_cm3": 3.84, "volume_Å3_per_atom": 20.54, "magnetic_order": "none", "dimensions_of_bonding": 3, "is_polar": true, "nearest_neighbours_Å": {"P–P": 2.18, "Ag–P": 2.48}, "neighbours": {"Ag1": "4 P (1 at 2.54, 2 at 2.57 and 1 at 2.61 Å) [AgP₄, with angles of 92, 107, 108 and 146°]", "Ag2 and Ag3": "4 P at 2.48 to 2.54 Å [AgP₄, with angles of 94 to 138°]", "P1, P2 and P3": "2 P at 2.18 to 2.19 Å (101 to 116° apart) and 2 Ag at 2.48 to 2.61 Å", "P4, P5 and P7": "3 P at 2.18 to 2.25 Å and 1 Ag at 2.50 to 2.57 Å", "P6": "3 P (1 at 2.20, 1 at 2.21 and 1 at 2.27 Å)"}, "shortest_distances_of_other_pairs_Å": {"Ag–Ag": 3.73}, "lowest_mixture_of_other_formulas": [{"formula": "Ag2P7", "space_group": "C2/m", "share_of_atoms": 0.94, "formation_energy_eV_per_atom": -0.055, "structure_is_by_analogy": true}, {"formula": "AgP10", "space_group": "P-1", "share_of_atoms": 0.06, "formation_energy_eV_per_atom": -0.035, "structure_is_by_analogy": true}], "energy_above_that_mixture_meV_per_atom": -6}, "measured": ["Measured at an unlisted temperature: a = 12.999 Å, b = 7.555 Å, c = 6.612 Å and β = 118.84° (source paper unknown; COD 4331410). The relaxed volume is 1.1% larger. In the measured cell, the relaxed fractional coordinates put every atom within 0.05 Å of its measured place.", "Measured: density 3.88 g/cm³ (monoclinic, X-ray density, X-ray diffraction).", "Measured: volume 20.31 Å³/atom (diffraction)."], "structure": {"cell": {"a": 13.049, "b": 7.587, "c": 6.637, "beta": 118.92}, "sites": [["Ag", "2a", 0, 0, 0], ["Ag", "2a", 0.2921, 0, 0.0269], ["Ag", "2a", 0.589, 0, 0.7982], ["P", "2a", 0.0832, 0, 0.7245], ["P", "2a", 0.4917, 0, 0.0485], ["P", "2a", 0.8104, 0, 0.0399], ["P", "4b", 0.0209, 0.2443, 0.5272], ["P", "4b", 0.0802, 0.2713, 0.2622], ["P", "4b", 0.2627, 0.3507, 0.498], ["P", "4b", 0.3333, 0.2775, 0.2676]], "relaxed_in": "r²SCAN", "before_relaxation": {"source": "a measured one from the Crystallography Open Database", "space_group": "Cm", "cell": {"a": 12.999, "b": 7.555, "c": 6.612, "beta": 118.84}, "sites": [["Ag", "2a", 0, 0, 0], ["Ag", "2a", 0.2904, 0, 0.0227], ["Ag", "2a", 0.5892, 0, 0.8044], ["P", "2a", 0.0815, 0, 0.7233], ["P", "2a", 0.4915, 0, 0.051], ["P", "2a", 0.8112, 0, 0.0452], ["P", "4b", 0.0193, 0.2471, 0.5304], ["P", "4b", 0.0807, 0.2733, 0.2673], ["P", "4b", 0.2637, 0.3496, 0.5074], ["P", "4b", 0.3324, 0.277, 0.2718]]}}, "notes_on_the_results": {"notes": ["Through its 4 P, each Ag shares corners with 2 Ag (Ag–P–Ag 96 to 142°).", "The relaxed crystal is itself among the listed phases, one from the Materials Project, and the Materials Project or the COD lists a sample in its space group.", "No moments survive from a start with parallel spins.", "The band gap is indirect, from Γ to a point near k = (0.36, 0.32, −0.36). The least direct gap lies at Γ. Here k is in the reciprocal axes of the conventional cell.", "At its size, the gap in r²SCAN is typically 20 to 40% too narrow, by our tests, and can be under half the real one."]}, "run_times": {"relaxation_and_ground_state": ["r²SCAN single point (14 atoms, 30 k-points, spin-polarised): 13 s on 4 vCPUs (AMD EPYC).", "r²SCAN single point, 2 runs (14 atoms): 7 s (144 k-points) and 8 s (192 k-points) on 16 vCPUs (AMD EPYC).", "r²SCAN relaxation (14 atoms, 72 k-points, 7 steps): 11 s on 16 vCPUs (AMD EPYC).", "r²SCAN single point with band energies, 3 runs (14 atoms, 75 k-points): from 8 s (bands at 39 k-points) to 14 s (bands at 113 k-points) on 16 vCPUs (AMD EPYC), summing to 32 s.", "Together these used 16 vCPU-minutes."]}}